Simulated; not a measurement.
{"formula": "Y2Cu2O5", "space_group": "Pna2_1", "property": "infrared spectrum", "method": {"name": "r²SCAN, from the harmonic vibrations at Γ and the Born charges, with those charges from Berry phases, and with the electronic permittivity in HSE06", "program": "dft", "known_error": "In our tests of r²SCAN on 200 measured infrared and Raman lines of 41 crystals, half of the frequencies were within 1.6% and nine in ten within 7%, soft ones worst, but no intensity was compared with a measurement; none of those tests was on a magnet."}, "notes": ["In our tests HSE06's electronic permittivity was 5% below the measured one in MnO, and 7 to 25% below PBEsol+U's in four oxides.", "By symmetry, the optical modes are 27A2, seen in Raman spectra alone; and 26A1 + 26B1 + 26B2, seen in both Raman and infrared spectra.", "Only a few kinds of bond are examined in naming a mode's motion, so it may also stretch others.", "The lines are at their harmonic, transverse frequencies. Stability away from Γ wasn't calculated. Intensities are areas, averaged over directions and for a mole of the formula as it's written. A relative one has the largest as 100, and is null where symmetry forbids the line. Brackets give the direction of the field that is absorbed. Only the main shares of the kinetic energy are given.", "The remaining notes are on the crystal's structure and ground state.", "r²SCAN can choose the wrong magnetic order, or give one to a crystal that really has none."], "caution": "The crystal's structure or ground state is in some doubt; see the notes after the results.", "structure": {"cell": {"a": 10.804, "b": 3.506, "c": 12.451}, "sites": [["Y", "4a", 0.0429, 0.2203, 0], ["Y", "4a", 0.2074, 0.2194, 0.3281], ["Cu", "4a", 0.0116, 0.34, 0.7161], ["Cu", "4a", 0.2378, 0.1556, 0.6125], ["O", "4a", 0.075, 0.7264, 0.3545], ["O", "4a", 0.0725, 0.2775, 0.5666], ["O", "4a", 0.1248, 0.3467, 0.1641], ["O", "4a", 0.1754, 0.7234, 0.9743], ["O", "4a", 0.1768, 0.2164, 0.7625]], "relaxed_in": "r²SCAN", "starting_structure": "a measured one from the Crystallography Open Database"}, "values": {"infrared_active_lines": 78, "strongest_line_cm-1": 415, "its_intensity_km_per_mol": 1305, "total_intensity_km_per_mol": 6012, "highest_polar_longitudinal_frequency_cm-1": 647, "lines": [{"frequency_cm-1": 69, "symmetry": "A2", "relative_intensity": null, "raman_active": true, "kinetic_energy": "Y 59%, Cu 24%, O 17%"}, {"frequency_cm-1": 72, "symmetry": "A1 (∥ c)", "relative_intensity": 1, "raman_active": true, "kinetic_energy": "Y 41%, Cu 37%, O 22%"}, {"frequency_cm-1": 77, "symmetry": "B1 (∥ a)", "relative_intensity": 0, "raman_active": true, "kinetic_energy": "Y 60%, Cu 21%, O 19%"}, {"frequency_cm-1": 77, "symmetry": "A2", "relative_intensity": null, "raman_active": true, "kinetic_energy": "Y 57%, Cu 26%, O 17%"}, {"frequency_cm-1": 78, "symmetry": "A1 (∥ c)", "relative_intensity": 0, "raman_active": true, "kinetic_energy": "Y 54%, Cu 26%, O 21%"}, {"frequency_cm-1": 87, "symmetry": "B2 (∥ b)", "relative_intensity": 0, "raman_active": true, "kinetic_energy": "Y 60%, Cu 24%, O 16%"}, {"frequency_cm-1": 91, "symmetry": "A2", "relative_intensity": null, "raman_active": true, "kinetic_energy": "Y 54%, Cu 29%, O 17%"}, {"frequency_cm-1": 94, "symmetry": "B1 (∥ a)", "relative_intensity": 0, "raman_active": true, "kinetic_energy": "Y 73%, O 17%"}, {"frequency_cm-1": 97, "symmetry": "A1 (∥ c)", "relative_intensity": 0, "raman_active": true, "kinetic_energy": "Y 76%"}, {"frequency_cm-1": 102, "symmetry": "B2 (∥ b)", "relative_intensity": 0, "raman_active": true, "kinetic_energy": "Y 69%, Cu 18%"}, {"frequency_cm-1": 105, "symmetry": "A1 (∥ c)", "relative_intensity": 0, "raman_active": true, "kinetic_energy": "Y 63%, Cu 19%, O 17%"}, {"frequency_cm-1": 109, "symmetry": "A2", "relative_intensity": null, "raman_active": true, "kinetic_energy": "Y 70%, Cu 17%"}, {"frequency_cm-1": 113, "symmetry": "B2 (∥ b)", "relative_intensity": 0, "raman_active": true, "kinetic_energy": "Y 51%, Cu 38%"}, {"frequency_cm-1": 124, "symmetry": "B1 (∥ a)", "relative_intensity": 0, "raman_active": true, "kinetic_energy": "Cu 71%, Y 20%"}, {"frequency_cm-1": 126, "symmetry": "A2", "relative_intensity": null, "raman_active": true, "kinetic_energy": "Cu 92%"}, {"frequency_cm-1": 127, "symmetry": "A1 (∥ c)", "relative_intensity": 0, "raman_active": true, "kinetic_energy": "Cu 86%"}, {"frequency_cm-1": 130, "symmetry": "B2 (∥ b)", "relative_intensity": 0, "raman_active": true, "kinetic_energy": "Cu 63%, Y 32%"}, {"frequency_cm-1": 132, "symmetry": "B1 (∥ a)", "relative_intensity": 0, "raman_active": true, "kinetic_energy": "Cu 56%, Y 31%"}, {"frequency_cm-1": 134, "symmetry": "B2 (∥ b)", "relative_intensity": 0, "raman_active": true, "kinetic_energy": "Y 43%, Cu 39%, O 19%"}, {"frequency_cm-1": 134, "symmetry": "A2", "relative_intensity": null, "raman_active": true, "kinetic_energy": "Cu 42%, Y 40%, O 18%"}, {"frequency_cm-1": 135, "symmetry": "B1 (∥ a)", "relative_intensity": 0, "raman_active": true, "kinetic_energy": "Cu 67%, Y 28%"}, {"frequency_cm-1": 137, "symmetry": "A1 (∥ c)", "relative_intensity": 0, "raman_active": true, "kinetic_energy": "Cu 65%, Y 29%"}, {"frequency_cm-1": 149, "symmetry": "B2 (∥ b)", "relative_intensity": 4, "raman_active": true, "kinetic_energy": "Cu 62%, Y 36%"}, {"frequency_cm-1": 153, "symmetry": "A2", "relative_intensity": null, "raman_active": true, "kinetic_energy": "Y 50%, Cu 48%"}, {"frequency_cm-1": 156, "symmetry": "A1 (∥ c)", "relative_intensity": 0, "raman_active": true, "kinetic_energy": "Cu 53%, Y 35%"}, {"frequency_cm-1": 168, "symmetry": "B1 (∥ a)", "relative_intensity": 0, "raman_active": true, "kinetic_energy": "Y 74%, Cu 19%"}, {"frequency_cm-1": 172, "symmetry": "A2", "relative_intensity": null, "raman_active": true, "kinetic_energy": "Cu 51%, Y 35%"}, {"frequency_cm-1": 172, "symmetry": "B2 (∥ b)", "relative_intensity": 0, "raman_active": true, "kinetic_energy": "Cu 51%, Y 34%"}, {"frequency_cm-1": 190, "symmetry": "B1 (∥ a)", "relative_intensity": 6, "raman_active": true, "kinetic_energy": "Y 51%, Cu 39%"}, {"frequency_cm-1": 195, "symmetry": "A2", "relative_intensity": null, "raman_active": true, "kinetic_energy": "Cu 54%, Y 27%, O 19%"}, {"frequency_cm-1": 196, "symmetry": "B1 (∥ a)", "relative_intensity": 0, "raman_active": true, "kinetic_energy": "Y 69%, Cu 17%"}, {"frequency_cm-1": 196, "symmetry": "B2 (∥ b)", "relative_intensity": 2, "raman_active": true, "kinetic_energy": "Cu 53%, Y 27%, O 19%"}, {"frequency_cm-1": 205, "symmetry": "B1 (∥ a)", "relative_intensity": 0, "raman_active": true, "kinetic_energy": "Cu 74%, O 19%"}, {"frequency_cm-1": 206, "symmetry": "B1 (∥ a)", "relative_intensity": 0, "raman_active": true, "kinetic_energy": "Cu 49%, Y 42%"}, {"frequency_cm-1": 207, "symmetry": "A1 (∥ c)", "relative_intensity": 18, "raman_active": true, "kinetic_energy": "Y 43%, Cu 41%, O 15%"}, {"frequency_cm-1": 219, "symmetry": "A2", "relative_intensity": null, "raman_active": true, "kinetic_energy": "Y 68%, O 17%, Cu 15%"}, {"frequency_cm-1": 221, "symmetry": "B2 (∥ b)", "relative_intensity": 0, "raman_active": true, "kinetic_energy": "Y 69%, O 15%, Cu 15%"}, {"frequency_cm-1": 233, "symmetry": "B2 (∥ b)", "relative_intensity": 4, "raman_active": true, "kinetic_energy": "Cu 47%, Y 32%, O 21%"}, {"frequency_cm-1": 234, "symmetry": "A2", "relative_intensity": null, "raman_active": true, "kinetic_energy": "Cu 48%, Y 31%, O 20%"}, {"frequency_cm-1": 237, "symmetry": "A1 (∥ c)", "relative_intensity": 0, "raman_active": true, "kinetic_energy": "Y 51%, Cu 26%, O 22%"}, {"frequency_cm-1": 251, "symmetry": "A1 (∥ c)", "relative_intensity": 0, "raman_active": true, "kinetic_energy": "Y 75%, Cu 19%"}, {"frequency_cm-1": 256, "symmetry": "A1 (∥ c)", "relative_intensity": 0, "raman_active": true, "kinetic_energy": "Cu 53%, O 29%, Y 18%"}, {"frequency_cm-1": 266, "symmetry": "A2", "relative_intensity": null, "raman_active": true, "kinetic_energy": "Cu 48%, Y 40%"}, {"frequency_cm-1": 266, "symmetry": "B2 (∥ b)", "relative_intensity": 4, "raman_active": true, "kinetic_energy": "Cu 50%, Y 39%"}, {"frequency_cm-1": 268, "symmetry": "B1 (∥ a)", "relative_intensity": 0, "raman_active": true, "kinetic_energy": "O 48%, Cu 36%, Y 16%"}, {"frequency_cm-1": 291, "symmetry": "B1 (∥ a)", "relative_intensity": 3, "raman_active": true, "kinetic_energy": "O 83%, Y 15%"}, {"frequency_cm-1": 295, "symmetry": "A1 (∥ c)", "relative_intensity": 0, "raman_active": true, "kinetic_energy": "O 82%"}, {"frequency_cm-1": 296, "symmetry": "A2", "relative_intensity": null, "raman_active": true, "kinetic_energy": "O 82%, Y 16%"}, {"frequency_cm-1": 297, "symmetry": "A1 (∥ c)", "relative_intensity": 0, "raman_active": true, "kinetic_energy": "O 81%"}, {"frequency_cm-1": 300, "symmetry": "B1 (∥ a)", "relative_intensity": 5, "raman_active": true, "kinetic_energy": "O 82%"}, {"frequency_cm-1": 301, "symmetry": "B2 (∥ b)", "relative_intensity": 6, "raman_active": true, "kinetic_energy": "O 92%"}, {"frequency_cm-1": 313, "symmetry": "B2 (∥ b)", "relative_intensity": 59, "raman_active": true, "kinetic_energy": "O 79%"}, {"frequency_cm-1": 314, "symmetry": "A2", "relative_intensity": null, "raman_active": true, "kinetic_energy": "O 87%"}, {"frequency_cm-1": 320, "symmetry": "B2 (∥ b)", "relative_intensity": 24, "raman_active": true, "kinetic_energy": "O 91%"}, {"frequency_cm-1": 320, "symmetry": "A2", "relative_intensity": null, "raman_active": true, "kinetic_energy": "O 91%"}, {"frequency_cm-1": 321, "symmetry": "B1 (∥ a)", "relative_intensity": 4, "raman_active": true, "kinetic_energy": "O 71%"}, {"frequency_cm-1": 326, "symmetry": "B1 (∥ a)", "relative_intensity": 3, "raman_active": true, "kinetic_energy": "O 77%"}, {"frequency_cm-1": 326, "symmetry": "A2", "relative_intensity": null, "raman_active": true, "kinetic_energy": "O 88%"}, {"frequency_cm-1": 327, "symmetry": "A1 (∥ c)", "relative_intensity": 0, "raman_active": true, "kinetic_energy": "O 69%, Cu 20%"}, {"frequency_cm-1": 338, "symmetry": "B2 (∥ b)", "relative_intensity": 2, "raman_active": true, "kinetic_energy": "O 91%"}, {"frequency_cm-1": 340, "symmetry": "A1 (∥ c)", "relative_intensity": 4, "raman_active": true, "kinetic_energy": "O 94%"}, {"frequency_cm-1": 343, "symmetry": "A1 (∥ c)", "relative_intensity": 2, "raman_active": true, "kinetic_energy": "O 94%"}, {"frequency_cm-1": 344, "symmetry": "B2 (∥ b)", "relative_intensity": 0, "raman_active": true, "kinetic_energy": "O 93%"}, {"frequency_cm-1": 345, "symmetry": "B1 (∥ a)", "relative_intensity": 1, "raman_active": true, "kinetic_energy": "O 96%"}, {"frequency_cm-1": 349, "symmetry": "B2 (∥ b)", "relative_intensity": 7, "raman_active": true, "kinetic_energy": "O 89%"}, {"frequency_cm-1": 349, "symmetry": "A2", "relative_intensity": null, "raman_active": true, "kinetic_energy": "O 93%"}, {"frequency_cm-1": 354, "symmetry": "B1 (∥ a)", "relative_intensity": 2, "raman_active": true, "kinetic_energy": "O 97%"}, {"frequency_cm-1": 355, "symmetry": "A2", "relative_intensity": null, "raman_active": true, "kinetic_energy": "O 88%"}, {"frequency_cm-1": 368, "symmetry": "B2 (∥ b)", "relative_intensity": 7, "raman_active": true, "kinetic_energy": "O 69%, Cu 30%", "motion": "stretches Cu–O"}, {"frequency_cm-1": 371, "symmetry": "A2", "relative_intensity": null, "raman_active": true, "kinetic_energy": "O 71%, Cu 28%", "motion": "stretches Cu–O"}, {"frequency_cm-1": 374, "symmetry": "A1 (∥ c)", "relative_intensity": 6, "raman_active": true, "kinetic_energy": "O 94%", "motion": "stretches Cu–O"}, {"frequency_cm-1": 390, "symmetry": "A1 (∥ c)", "relative_intensity": 69, "raman_active": true, "kinetic_energy": "O 76%, Cu 22%", "motion": "stretches Cu–O"}, {"frequency_cm-1": 393, "symmetry": "A1 (∥ c)", "relative_intensity": 1, "raman_active": true, "kinetic_energy": "O 75%, Cu 23%", "motion": "stretches Cu–O"}, {"frequency_cm-1": 405, "symmetry": "A1 (∥ c)", "relative_intensity": 0, "raman_active": true, "kinetic_energy": "O 88%", "motion": "stretches Cu–O"}, {"frequency_cm-1": 411, "symmetry": "B1 (∥ a)", "relative_intensity": 5, "raman_active": true, "kinetic_energy": "O 83%, Cu 16%", "motion": "stretches Cu–O"}, {"frequency_cm-1": 415, "symmetry": "B1 (∥ a)", "relative_intensity": 100, "raman_active": true, "kinetic_energy": "O 78%, Cu 17%", "motion": "stretches Cu–O"}, {"frequency_cm-1": 422, "symmetry": "B2 (∥ b)", "relative_intensity": 0, "raman_active": true, "kinetic_energy": "O 84%", "motion": "stretches Cu–O"}, {"frequency_cm-1": 423, "symmetry": "A2", "relative_intensity": null, "raman_active": true, "kinetic_energy": "O 84%", "motion": "stretches Cu–O"}, {"frequency_cm-1": 435, "symmetry": "A2", "relative_intensity": null, "raman_active": true, "kinetic_energy": "O 90%", "motion": "stretches Cu–O"}, {"frequency_cm-1": 436, "symmetry": "B2 (∥ b)", "relative_intensity": 0, "raman_active": true, "kinetic_energy": "O 91%", "motion": "stretches Cu–O"}, {"frequency_cm-1": 441, "symmetry": "A1 (∥ c)", "relative_intensity": 61, "raman_active": true, "kinetic_energy": "O 86%"}, {"frequency_cm-1": 445, "symmetry": "B1 (∥ a)", "relative_intensity": 0, "raman_active": true, "kinetic_energy": "O 88%", "motion": "stretches Cu–O"}, {"frequency_cm-1": 475, "symmetry": "A1 (∥ c)", "relative_intensity": 0, "raman_active": true, "kinetic_energy": "O 86%", "motion": "stretches Cu–O"}, {"frequency_cm-1": 478, "symmetry": "B1 (∥ a)", "relative_intensity": 27, "raman_active": true, "kinetic_energy": "O 89%", "motion": "stretches Cu–O"}, {"frequency_cm-1": 489, "symmetry": "B2 (∥ b)", "relative_intensity": 0, "raman_active": true, "kinetic_energy": "O 95%"}, {"frequency_cm-1": 489, "symmetry": "A2", "relative_intensity": null, "raman_active": true, "kinetic_energy": "O 95%", "motion": "stretches Cu–O"}, {"frequency_cm-1": 503, "symmetry": "B2 (∥ b)", "relative_intensity": 0, "raman_active": true, "kinetic_energy": "O 89%", "motion": "stretches Cu–O"}, {"frequency_cm-1": 503, "symmetry": "A2", "relative_intensity": null, "raman_active": true, "kinetic_energy": "O 89%", "motion": "stretches Cu–O"}, {"frequency_cm-1": 505, "symmetry": "A1 (∥ c)", "relative_intensity": 0, "raman_active": true, "kinetic_energy": "O 97%"}, {"frequency_cm-1": 513, "symmetry": "B1 (∥ a)", "relative_intensity": 0, "raman_active": true, "kinetic_energy": "O 93%", "motion": "stretches Cu–O"}, {"frequency_cm-1": 518, "symmetry": "A2", "relative_intensity": null, "raman_active": true, "kinetic_energy": "O 96%", "motion": "stretches Cu–O"}, {"frequency_cm-1": 518, "symmetry": "B2 (∥ b)", "relative_intensity": 0, "raman_active": true, "kinetic_energy": "O 96%", "motion": "stretches Cu–O"}, {"frequency_cm-1": 532, "symmetry": "B1 (∥ a)", "relative_intensity": 2, "raman_active": true, "kinetic_energy": "O 97%", "motion": "stretches Cu–O"}, {"frequency_cm-1": 547, "symmetry": "A1 (∥ c)", "relative_intensity": 7, "raman_active": true, "kinetic_energy": "O 99%", "motion": "stretches Cu–O"}, {"frequency_cm-1": 548, "symmetry": "B2 (∥ b)", "relative_intensity": 0, "raman_active": true, "kinetic_energy": "O 92%", "motion": "stretches Cu–O"}, {"frequency_cm-1": 549, "symmetry": "A2", "relative_intensity": null, "raman_active": true, "kinetic_energy": "O 92%", "motion": "stretches Cu–O"}, {"frequency_cm-1": 587, "symmetry": "A1 (∥ c)", "relative_intensity": 0, "raman_active": true, "kinetic_energy": "O 96%", "motion": "stretches Cu–O"}, {"frequency_cm-1": 590, "symmetry": "B1 (∥ a)", "relative_intensity": 0, "raman_active": true, "kinetic_energy": "O 95%", "motion": "stretches Cu–O"}, {"frequency_cm-1": 610, "symmetry": "B1 (∥ a)", "relative_intensity": 4, "raman_active": true, "kinetic_energy": "O 90%", "motion": "stretches Cu–O"}, {"frequency_cm-1": 610, "symmetry": "B1 (∥ a)", "relative_intensity": 0, "raman_active": true, "kinetic_energy": "O 92%"}, {"frequency_cm-1": 618, "symmetry": "B2 (∥ b)", "relative_intensity": 2, "raman_active": true, "kinetic_energy": "O 91%", "motion": "stretches Cu–O"}, {"frequency_cm-1": 619, "symmetry": "A2", "relative_intensity": null, "raman_active": true, "kinetic_energy": "O 91%", "motion": "stretches Cu–O"}, {"frequency_cm-1": 621, "symmetry": "A1 (∥ c)", "relative_intensity": 0, "raman_active": true, "kinetic_energy": "O 98%"}, {"frequency_cm-1": 627, "symmetry": "A2", "relative_intensity": null, "raman_active": true, "kinetic_energy": "O 94%"}, {"frequency_cm-1": 628, "symmetry": "B2 (∥ b)", "relative_intensity": 0, "raman_active": true, "kinetic_energy": "O 94%"}]}, "ground_state": {"method": "r²SCAN", "program": "dft", "energy_above_hull_meV_per_atom": 31, "magnetic_order": "antiferromagnetic"}, "notes_on_the_results": {"notes": ["The Born charges, as means over directions and each element's atoms, are 3.95 for Y, 1.63 for Cu and −2.23 for O. A line's dipole needn't follow from the mean Born charges, since their principal values run from 0.73 to 2.38 for Cu and from −2.98 to −1.80 for O.", "The remaining notes are on the crystal's structure and ground state.", "Without a U, the gap in r²SCAN of a compound with moments on an open d shell can be several times too narrow."]}, "run_times": {"this_property": ["r²SCAN finite-difference Γ-point phonons with their ground state (36 atoms, 60 k-points, spin-polarised): 3.9 h on 16 vCPUs (AMD EPYC).", "r²SCAN single point with Berry-phase polarisation, 55 runs (36 atoms, 132 k-points, spin-polarised): 8.9 to 20 min each on 16 vCPUs (AMD EPYC), summing to 12 h.", "HSE06 single point (36 atoms, 20 k-points, spin-polarised): 3.4 min on 16 vCPUs (AMD EPYC).", "HSE06 DFPT permittivity and Born charges with their ground state (36 atoms, 20 k-points, spin-polarised): 71 min on 32 vCPUs (AMD EPYC).", "Together these used 288 vCPU-hours."]}}